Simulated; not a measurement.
{"formula": "Sr3Ir4Sn4", "space_group": "I-43m", "property": "optical response and colour of a metal", "method": {"name": "r²SCAN", "program": "dft", "known_error": "In our tests on 21 metals, its reflectance near 633 nm missed the measured one by 4 percentage points in the median, but by 19 to 28 in copper, TiN and AuAl₂, and in an earlier test by 38 in VN."}, "notes": ["The spectrum is that of independent particles, without local fields or spin–orbit coupling. The free electrons' damping isn't calculated, but taken as 0.1 eV. The transitions between bands are smeared by 0.1 eV, and their lifetimes, which would smooth peaks and dips, are left out.", "A reflectance is a flat surface's at normal incidence, and the colour is that of its mirror reflection in daylight. They and ε are means over polarisations. The film is free-standing and has that mean ε, and the sunlight is AM1.5G. The sphere is far smaller than the wavelength, and a value for a range is a mean over photon energy. The dip is the lowest clear local minimum from 390 to 750 nm, and its place is only rough.", "The lowest plasmon is taken as the first energy at which ε₁ rises through zero with an ε₂ under 2, or under 5 if that zero is sharp. The strongest peak of energy loss can lie far higher. Over 8 eV ε₁ often grazes zero, so the plasmon can be many eV wide, and another zero could have counted. Its energy hasn't been tested against measurement."], "structure": {"cell": {"a": 8.113}, "sites": [["Sr", "6b", 0, 0.5, 0.5], ["Ir", "8c", 0.1248, 0.1248, 0.1248], ["Sn", "8c", 0.3074, 0.3074, 0.3074]], "relaxed_in": "r²SCAN", "starting_structure": "a calculated one from the Materials Project"}, "values": {"unscreened_plasma_energy_of_free_electrons_eV": 2.12, "lowest_plasmon_eV": 12.43, "interband_onset_eV": null, "reflectance_percent": {"450 nm": 40, "550 nm": 44, "633 nm": 41, "650 nm": 40}, "permittivity_at_633_nm": {"ε1": 6.0, "ε2": 13}, "dip_in_reflectance": {"wavelength_nm": 500, "reflectance_percent": 35}, "interband_ε2": {"0.5 eV": 65, "0.75 eV": 20, "1 eV": 9.9, "1.25 eV": 18, "1.5 eV": 18, "2 eV": 13, "3 eV": 13, "5 eV": 7.7}, "colour_CIELAB": {"L*": 71, "a*": 2, "b*": 3, "C*": 4}, "sunlight_absorbed_by_an_opaque_piece_percent": 54, "daylight_through_a_10_nm_film_percent": 35, "absorption_of_a_small_sphere_in_water_um2_per_um3": {"400 to 700 nm": 15, "700 to 1350 nm": 7.3}, "mean_interband_ε2_from_800_to_2500_nm": 22}, "ground_state": {"method": "r²SCAN", "program": "dft", "energy_above_hull_meV_per_atom": 0, "magnetic_order": "none"}, "notes_on_the_results": {"notes": ["The mean ε₁ first rises through zero at 0.21 eV, but with an ε₂ of 129 that is too damped to count as a plasmon. The lowest zero that is sharp, or has little loss, is the plasmon at 12.43 eV.", "Up to 8 eV, the mean ε₂ of the transitions between bands has local peaks of 23 at 1.4 eV, 13 at 3.0 eV, 11 at 4.8 eV and 6.3 at 6.2 eV. It is already over 1 at 0.3 eV, the lowest energy that is looked at, so no onset is given. A clear window, in which it stays under 1 just above the plasmon, is looked for only where the plasmon lies under 5 eV.", "Between 0.5 and 5 eV, a small sphere of it in water absorbs with its most prominent peak at 2.32 eV, where its cross-section for each volume is 19 μm² per μm³ and ε is 1.6 + 10i. By 5 eV that cross-section has risen further, to 70. The sphere's plasmon needs ε₁ near −3.5 and a small ε₂."]}, "run_times": {"this_property": ["r²SCAN single point with independent-particle optics (11 atoms, 6×6×6 k-mesh, 110 empty bands): 13 min on 4 vCPUs (AMD EPYC)."]}}